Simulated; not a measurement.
{"property": "XPS core-level shifts at a defect", "host": "monoclinic ZrO₂", "formula": "ZrO2", "space_group": "P2_1/c", "defect": "a vacancy of O next to an interstitial H", "symbol": "v_O–H_i(+1)", "charge": 1, "series": ["Core-level shifts of the host's atoms around an interstitial guest next to a vacancy of O in monoclinic ZrO₂"], "method": "Every value is calculated by DFT, and not measured, in the plane-wave PAW program VASP 6.6.1. The cell has 144 sites, on a lattice from r²SCAN in our DFT code, with one mean-value k-point, a cutoff of 410 eV and the PAW files H, O and Zr_sv. The start is the lowest state of this charge in an earlier search of many sites, shapes and spins, in r²SCAN and HSE06. Its relaxation is in the meta-GGA r²SCAN, as a closed shell. That state's bonds, charges and core levels are used to choose at most three atoms, within 5.5 Å of the defect. On that structure, r²SCAN, the screened hybrid HSE06 and the GGA PBEsol give each one's binding energy as the difference of two total energies (ΔSCF), without and with a whole core hole. Its electron leaves the cell, the valence electrons relax, and the atoms and the other core electrons are held. The hole has no spin, and there is no spin–orbit coupling. Such an energy holds a constant of the PAW file, so only its shift is given, from a reference in the same supercell. Our own code aligns each cell with the perfect one by its far atoms' core levels, and takes out the potential of a charged defect's images, as Kumagai and Oba's point charges (Phys. Rev. B 89, 195205) in the crystal's calculated static permittivity. Bader charges are from critic2, with the smooth valence density summed in the whole density's basins, so they can differ from all-electron ones. The warm-ups start from neutral atoms' density, which in a charged cell draws a harmless warning from VASP's mixer (BRMIX).", "definitions": "A positive shift is to a higher binding energy. It's that between two peaks of one sample, with one Fermi level, in the limit of few defects. A defect that moves the Fermi level also moves all the peaks together, which isn't counted. A charged defect's own potential is counted, with no screening by free carriers or by a nearby defect of the other sign. The initial-state part is from the Kohn–Sham core level in the ground state, and the screening part is the rest, which is negative where the electrons screen the hole better than at the reference. The final state is the one that an SCF with a closed shell reached, and there are no satellites, widths or intensities. Few atoms lie beside a dilute defect, so a shift doesn't show that its peak could be seen. A small v is a vacancy.", "lab_check": "This method missed its lab check, whose mark was a mean miss of 25%. On 36 shifts of a host's atom with one or two known bonds changed, r²SCAN's mean miss was 0.63 eV, or 56% of the measured shifts' mean size (59% in HSE06 and 52% in PBEsol). Of the 34 that were measured at 0.3 eV or more, it gave 33 the right sign and 1 almost no shift, but it gave the smaller shift of Si–H in silicon the wrong sign. All are lines of O, C, Si, Ge or As, so no metal's line was checked, and none was measured at a lone defect in a bulk crystal. They are of the same bond at a surface, at an interface or in a film, where its strain, screening and charge differ. Our shift was too large in 13 of the 14 where our defect was charged (mostly O–H), and too small in 15 of the 22 where it was neutral. On 6 shifts between two forms of a guest, mostly in heavily doped or implanted samples, r²SCAN's mean miss was 2.55 eV (89%), with every sign right. Most of that miss is from two shifts in SiO₂ between forms of opposite charge, which it made about 2.5 times too large.", "known_error": "In our tests in r²SCAN, a cell about twice as large moved 35 shifts at 16 charged defects by a mean 0.02 eV (1.5% of their mean size) and at most 0.08, and 12 shifts at 6 neutral ones by a mean 0.04 eV (6%) and at most 0.15, at a deep defect in silicon. A cutoff of 600 eV with harder PAW files for the light elements moved 20 shifts by a mean 0.01 eV (0.7%). Like atoms' core levels in the perfect cells differ by up to 0.04 eV, and mostly by under 0.01, so a shift of under 0.1 eV means little. Searching 61 defects again, with three times the random moves, found a lower state at 7 of their 183 stable charges (4%).", "notes": ["The H fills the vacancy, so this is simply H on that site.", "H has no core level."], "lines": [{"line": "Zr 3d", "atom": "Zr3", "which": "the Zr whose bonds the defect changes most, or one of several such, which is on or near a site of its own, 2.1 Å from the nearest part of the defect", "neighbours_in_r²SCAN": "6 O at 2.04 to 2.19 Å and 1 H at 2.18 Å", "Bader_charge_in_r²SCAN_e": 2.62, "against": "the line of Zr in the perfect crystal", "shift_eV": {"r²SCAN": 0.33, "HSE06": 0.35, "PBEsol": 0.3}, "agreement_between_methods": "The three methods agree on the sign. They span 0.05 eV, or 15% of their mean size.", "parts_in_r²SCAN_eV": {"initial_state": 0.39, "screening": -0.06}, "alignment_and_images_included_in_r²SCAN_eV": 0.13, "reference_sites_in_r²SCAN": [{"neighbours": "7 O at 2.05 to 2.27 Å", "Bader_charge_e": 2.66}]}, {"line": "O 1s", "atom": "O5", "which": "of the O at and around the defect, the one with the largest initial-state shift, which is on or near a site of its own, 2.4 Å from the nearest part of the defect", "neighbours_in_r²SCAN": "4 Zr at 2.14 to 2.33 Å", "Bader_charge_in_r²SCAN_e": -1.36, "against": "the line of O on the same kind of site in the perfect crystal", "shift_eV": {"r²SCAN": 0.4, "HSE06": 0.41, "PBEsol": 0.38}, "shift_from_the_mean_line_of_all_its_sites_eV": {"r²SCAN": 0.62, "HSE06": 0.66, "PBEsol": 0.6}, "agreement_between_methods": "The three methods agree on the sign. They span 0.03 eV, or 8% of their mean size.", "parts_in_r²SCAN_eV": {"initial_state": 0.44, "screening": -0.04}, "alignment_and_images_included_in_r²SCAN_eV": 0.13, "reference_sites_in_r²SCAN": [{"is_this_atom's": true, "share": 0.5, "neighbours": "4 Zr at 2.15 to 2.27 Å", "Bader_charge_e": -1.36, "shift_from_the_mean_eV": 0.22}, {"share": 0.5, "neighbours": "3 Zr at 2.05 to 2.16 Å", "Bader_charge_e": -1.3, "shift_from_the_mean_eV": -0.22}]}], "structure_in_r²SCAN": {"shape": "One H lies on a 3-fold site of O, with 3 Zr at 2.12 to 2.20 Å and 2 O at 2.45 to 2.48 Å. The empty site of O is of kind 2 of 2, which has 3 Zr at 2.05 to 2.16 Å in the perfect crystal.", "largest_force_eV_per_Å": 0.03, "triplet_above_the_closed_shell_at_this_structure_and_k_point_eV": 4.28, "nearest_and_most_shifted_atoms": {"columns": "atom, x, y and z (Å from the defect's middle), Bader charge (e), and initial-state shift (eV; O 1s and Zr 3d) from its own site in the perfect crystal, or for one of the defect's own atoms from its reference", "rows": ["H1 0.029 0.005 -0.023 -0.62 –", "Zr2 1.782 -1.140 0.320 +2.60 +0.26", "Zr3 -1.264 1.578 0.764 +2.62 +0.39", "Zr4 -0.794 -0.700 -1.941 +2.62 +0.21", "O5 -2.221 0.472 -0.865 -1.36 +0.44", "O6 0.927 -1.745 -1.541 -1.30 +0.33", "O7 -0.410 0.766 2.541 -1.31 +0.27", "O8 0.398 0.837 -2.572 -1.30 +0.22", "O9 0.476 -2.518 1.052 -1.30 +0.25", "O10 0.514 2.564 0.978 -1.30 +0.25", "O11 2.361 0.376 1.699 -1.36 +0.21", "O12 2.782 0.449 -0.913 -1.36 +0.17", "O13 -1.860 -2.205 -0.669 -1.36 +0.19", "O14 -2.795 0.393 1.725 -1.36 +0.17", "Zr15 -3.456 -1.107 0.327 +2.66 +0.16", "O16 -1.896 3.026 -0.671 -1.35 +0.19", "O17 3.277 -2.232 -0.675 -1.34 +0.32", "O18 -1.448 -2.152 -3.307 -1.35 +0.25", "O19 -2.292 3.050 1.948 -1.35 +0.34"]}, "primitive_cell_Å": ["5.1534 0.0000 -0.0098", "0.0000 5.2249 0.0000", "-0.8617 0.0000 5.2606"], "supercell_matrix": [[-1, -2, -1], [1, -2, 1], [-2, 1, 1]], "nearest_image_Å": 12.5}, "run_times": ["r²SCAN relaxation in VASP, with core levels and a triplet's single point (144 atoms): 754 s on 16 vCPUs (AMD EPYC).", "r²SCAN relaxation of the perfect cell in VASP, with core levels and Bader charges (144 atoms): 405 s on 16 vCPUs (AMD EPYC).", "r²SCAN single point in VASP, and its Bader charges in critic2, 2 runs (144 atoms): 281 to 312 s each on 16 vCPUs (AMD EPYC, Intel Xeon).", "r²SCAN single points without a core hole and with each, in VASP, from a semilocal warm-up, 3 runs (144 atoms): 577 to 737 s each on 16 vCPUs (AMD EPYC, Intel Xeon).", "HSE06 single point without a core hole, in VASP, from a semilocal warm-up, 2 runs (144 atoms): 1,200 to 1,351 s each on 16 vCPUs (AMD EPYC, Intel Xeon).", "HSE06 single point with a core hole, in VASP, from a semilocal warm-up, 5 runs (144 atoms): 1,145 to 1,413 s each on 16 vCPUs (AMD EPYC).", "PBEsol single points without a core hole and with each, in VASP, from a semilocal warm-up, 3 runs (144 atoms): 239 to 523 s each on 16 vCPUs (AMD EPYC).", "PBEsol single point without a core hole, in VASP, from a semilocal warm-up (144 atoms): 140 s on 16 vCPUs (AMD EPYC)."]}